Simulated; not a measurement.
{"formula": "Na5LaMo4O16", "space_group": "I4_1/a", "property": "Bader charges", "method": {"name": "r²SCAN, with Bader's analysis of the density", "program": "our DFT code", "known_error": "In our tests on over 100 crystals, our DFT code's and VASP's mean charges of an element differed by 0.01 e in the median, and by about 0.3 e at most, in perchlorates, where our DFT code's match a calculation with all the electrons."}, "notes": ["Sites are numbered by element in the order of the structure's list, and are given only where an element's atoms differ by 0.05 e or more.", "A Bader charge is not an oxidation state: in a salt it's usually smaller, and in an alloy it also counts how the atoms share the space.", "Our own script averages the atoms' charges, and gives any maximum of the density on a bond between two like atoms of a non-metal or metalloid to those atoms.", "The remaining notes are on the crystal's structure and ground state.", "In a wide-gap oxide of Ti, V, Nb, Ta, Mo or W, the gap in r²SCAN is typically 0 to 15% below the measured edge of absorption, by our tests."], "structure": {"origin_choice": 2, "cell": {"a": 11.581, "c": 11.5}, "sites": [["Na", "4a", 0, 0.25, 0.125], ["Na", "16f", 0.1237, 0.0456, 0.84], ["La", "4b", 0, 0.25, 0.625], ["Mo", "16f", 0.0972, 0.0707, 0.3564], ["O", "16f", 0.0274, 0.3986, 0.2732], ["O", "16f", 0.0601, 0.3665, 0.7976], ["O", "16f", 0.0875, 0.4372, 0.5646], ["O", "16f", 0.1797, 0.4661, 0.987]], "relaxed_in": "r²SCAN", "starting_structure": "a calculated one from the Materials Project"}, "values": {"mean_charges_e": {"Na": 0.9, "La": 2.28, "Mo": 2.72, "O": -1.1}, "charges_of_unlike_sites_e": {"O1": -1.1, "O2": -1.12, "O3": -1.14, "O4": -1.06}, "mean_basin_volumes_Å3": {"Na": 9.0, "La": 17.5, "Mo": 10.5, "O": 17.3}}, "ground_state": {"method": "r²SCAN", "program": "our DFT code", "energy_above_hull_meV_per_atom": 6, "magnetic_order": "none"}, "run_times": {"this_property": ["Our DFT code, r²SCAN single point with Bader charges (52 atoms, 4×4×4 k-mesh): 36 s on 16 vCPUs (AMD EPYC)."]}}